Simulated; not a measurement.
{"formula": "CuPd2O4", "space_group": "Fd-3m", "property": "electric field gradients and quadrupole couplings", "method": {"name": "r²SCAN+U (U = 3 eV on Cu)", "program": "dft", "known_error": "In our tests on 74 crystals, none a known magnet or with a U, 83 quadrupole couplings lay typically 10% from the measured ones, but small ones can be far off, and in four salts with nearly degenerate d orbitals Fe's Mössbauer splittings were mostly 1.6 to 3 times too large."}, "notes": ["The gradients are for atoms at rest. Vzz is the tensor's principal value of largest size. A coupling is the size of eQVzz/h, for the isotope's tabulated quadrupole moment Q (Stone, IAEA, INDC(NDS)-0833, 2021)."], "caution": "The crystal's structure or ground state is in some doubt; see the notes after the results.", "structure": {"origin_choice": 2, "cell": {"a": 8.641}, "sites": [["Cu", "8a", 0.125, 0.125, 0.125], ["Pd", "16d", 0.5, 0.5, 0.5], ["O", "32e", 0.2613, 0.2613, 0.2613]], "relaxed_in": "r²SCAN+U (U = 3 eV on Cu)", "starting_structure": "a calculated one from the Open Quantum Materials Database"}, "values": {"sites": {"Cu": {"Vzz_1e21_V_per_m2": 0.0}, "Pd": {"Vzz_1e21_V_per_m2": null}, "O": {"Vzz_1e21_V_per_m2": -1.97, "asymmetry": 0.0, "Vzz_axis": "along ⟨111⟩ (towards a neighbouring Cu)", "isotope": "17O", "quadrupole_coupling_size_MHz": 1.22, "highest_NQR_line_MHz": 0.366}}}, "ground_state": {"method": "r²SCAN+U", "program": "dft", "energy_above_hull_meV_per_atom": 132, "magnetic_order": "none"}, "notes_on_the_results": {"notes": ["In 10²¹ V/m², Vzz comes out as −3.3 (asymmetry 0.00) at Pd. That isn't given as a value, since it's what is left of large parts that cancel, on which our codes have disagreed.", "Among the atoms of O, Vzz lies along 4 different directions.", "By Löwdin's projections, O's p orbital along the axis of Vzz holds 1.69 electrons, and the two across it 1.60 each on average. These counts move charge from anions to cations, so they compare only between sites with like neighbours, and to about 0.03 electron. In our tests an imbalance of under 0.2 electron followed the gradient poorly.", "The remaining notes are on the crystal's structure and ground state.", "The crystal comes out as a metal with its U, which suits insulators: a U favours moments, and an order of charges or orbitals that would open a gap can be missed."]}, "run_times": {"this_property": ["r²SCAN+U single point with electric field gradients, 2 runs (14 atoms): 12 s (8×8×8 k-mesh) and 20 s (11×11×11 k-mesh) on 4 vCPUs (AMD EPYC).", "r²SCAN+U single point (14 atoms, 8×8×8 k-mesh): 14 s on 4 vCPUs (AMD EPYC).", "Together these used 3.1 vCPU-minutes."]}}